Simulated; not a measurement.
{"formula": "CrSnVO6", "space_group": "P4_2nm", "property": "lattice thermal conductivity", "of": {"temperature_K": 300}, "method": {"name": "the phonons' Boltzmann equation with three-phonon, four-phonon and isotope scattering but none by spins, and wave-like tunnelling between branches, on forces from r²SCAN+U", "program": "The DFT code, phono3py 4.13 and FourPhonon 1.3, with our own scripts for the force constants", "known_error": "In our test of r²SCAN near 300 K on 44 crystals that are bonded in three dimensions, it lay typically 13% above single crystals' measured values and 50% above polycrystals', and one in ten was off by a factor of 2. None of those was a metal or a magnet, or held hydrogen."}, "notes": ["The crystal is taken as perfectly ordered, and any mixing of its elements on one kind of site, as in a solid solution, would usually lower the conductivity, and greatly if their masses differ widely.", "The conductivity is a mean over directions, for the perfect lattice as it is at 0 K, whether or not that survives to this temperature.", "The force constants were fitted to the forces in 38 randomly displaced supercells, with Born charges found by perturbation theory with PBEsol+U, on the crystal as relaxed in that, with a U of 2.8 eV on Cr and 2.4 eV on V.", "The forces are those of the antiferromagnetic state that was calculated, at 0 K. Heat that the spins carry is left out, and so is their scattering of phonons. That scattering would lower the lattice's part, above all where the spins are disordered. In our test at 300 K, MnF₂, MnO and MnTe, and NiO and Fe₂O₃ with a U, came out at 0.7 to 1.4 times their measured conductivities, but Cr₂O₃ at 3.4 times.", "The strongest bonds set the cubic forces' share, which says little of a loosely held atom.", "The carriers' medians are weighted by the heat that each mode carries, and that of the free path needn't be the product of the other two. These medians follow whichever modes still carry the heat, so more scattering can raise them.", "Branches are counted from the lowest at each wavevector.", "The phonons' mesh has 405 wavevectors, and a listed mode's share of the heat is that of all its equivalent wavevectors together. The modes nearest Γ also stand for the longer waves that the mesh misses, so their shares, and those of the lowest frequencies, depend on the mesh.", "Tunnelling between branches is in the conductivity, and is left out of the shares of the heat and of the medians.", "The heat capacity and the diffusivity too are the vibrations' alone.", "Wavevectors q are in the reciprocal axes of the conventional cell.", "The values leave out spin–orbit coupling.", "The remaining notes are on the crystal's structure and ground state.", "In our tests on oxides, the gap in r²SCAN with a U missed measured ones by 0.5 eV on average, and was about as often too wide as too narrow.", "r²SCAN+U can choose the wrong magnetic order, or give one to a crystal that really has none."], "values": {"conductivity_W_per_m_K": 8.2, "conductivity_by_axis_W_per_m_K": {"a": 8.1, "b": 8.1, "c": 8.3}, "isotopically_pure_conductivity_W_per_m_K": 8.3, "conductivity_in_100_nm_grains_W_per_m_K": 5.5, "conductivity_by_axis_within_one_100_nm_grain_W_per_m_K": {"a": 5.6, "b": 5.6, "c": 5.1}, "frequency_below_which_heat_is_carried_in_100_nm_grains_cm-1": {"50%": 109, "90%": 290}, "percent_of_heat_by_the_lowest_three_branches_in_100_nm_grains": 52, "lattice_thermal_diffusivity_mm2_per_s": 2.8, "isochoric_heat_capacity_MJ_per_m3_K": 2.89, "heat_carriers": {"median_free_path_nm": 29, "median_speed_km_per_s": 3.9, "median_lifetime_ps": 6.7, "percent_of_heat_capacity_that_carries_half_the_heat": 0.62}, "frequency_below_which_heat_is_carried_cm-1": {"50%": 73, "90%": 240}, "percent_of_heat_by_frequency_cm-1": {"0 to 50": 31, "50 to 100": 30, "100 to 150": 19, "150 to 200": 6, "200 to 250": 5, "250 to 300": 4, "300 to 350": 3, "over 350": 3}, "percent_of_heat_by_branch": {"1": 32, "2": 20, "3": 15, "4": 5, "5": 8, "6": 2, "7 to 54": 19}, "modes_that_carry_the_most_heat": [{"branch": 1, "at": "q = (1/9, 0, 0)", "equivalent_wavevectors": 4, "frequency_cm-1": 35, "speed_km_per_s": 4.3, "lifetime_ps": 86, "percent_of_heat": 8.5}, {"branch": 1, "at": "q = (1/9, 0, 1/5)", "equivalent_wavevectors": 8, "frequency_cm-1": 46, "speed_km_per_s": 4.0, "lifetime_ps": 31, "percent_of_heat": 4.4}, {"branch": 3, "at": "q = (0, 0, 1/5)", "equivalent_wavevectors": 2, "frequency_cm-1": 67, "speed_km_per_s": 8.8, "lifetime_ps": 22, "percent_of_heat": 4.1}, {"branch": 2, "at": "q = (0, 0, 1/5)", "equivalent_wavevectors": 2, "frequency_cm-1": 32, "speed_km_per_s": 4.2, "lifetime_ps": 81, "percent_of_heat": 3.5}, {"branch": 1, "at": "q = (0, 0, 1/5)", "equivalent_wavevectors": 2, "frequency_cm-1": 32, "speed_km_per_s": 4.2, "lifetime_ps": 81, "percent_of_heat": 3.5}, {"branch": 1, "at": "q = (1/9, 1/9, 1/5)", "equivalent_wavevectors": 8, "frequency_cm-1": 45, "speed_km_per_s": 3.5, "lifetime_ps": 36, "percent_of_heat": 3.5}, {"branch": 3, "at": "q = (1/9, 0, 0)", "equivalent_wavevectors": 4, "frequency_cm-1": 56, "speed_km_per_s": 6.5, "lifetime_ps": 14, "percent_of_heat": 3.4}, {"branch": 2, "at": "q = (1/9, 1/9, 0)", "equivalent_wavevectors": 4, "frequency_cm-1": 49, "speed_km_per_s": 4.0, "lifetime_ps": 43, "percent_of_heat": 3.2}], "heat_capacity_weighted_anharmonic_linewidth_percent_of_frequency": 2.4, "cubic_forces_at_classical_thermal_displacements_percent_of_harmonic": 14, "four_phonon_percent_of_heat_carrying_phonons_scattering": 5, "tunnelling_percent_of_conductivity": 8}, "structure": {"cell": {"a": 4.593, "c": 8.989}, "sites": [["Cr", "2a", 0, 0, 0], ["Sn", "2a", 0, 0, 0.3316], ["V", "2a", 0, 0, 0.6664], ["O", "4c", 0.1848, 0.1848, 0.8247], ["O", "4c", 0.1958, 0.1958, 0.512], ["O", "4c", 0.2062, 0.2062, 0.1607]], "relaxed_in": "r²SCAN+U (U = 1 eV on Cr and 1 eV on V)", "starting_structure": "a calculated one from the Alexandria database"}, "ground_state": {"method": "r²SCAN+U", "program": "dft", "energy_above_hull_meV_per_atom": 92, "magnetic_order": "antiferromagnetic"}, "notes_on_the_results": {"notes": ["The conductivity would be 5% higher without four-phonon scattering, and unchanged in the relaxation-time approximation.", "Our own correction for the longest sound waves, which phono3py's mesh samples poorly, gives 16% of the conductivity.", "The grains' walls are taken to scatter every phonon. The conductivity in grains includes 0.67 W/(m K) of tunnelling, which was calculated again with the walls' scattering added to the modes' widths. The values by axis within one grain include tunnelling.", "Tunnelling isn't calculated again for the mean values without four-phonon scattering and with one isotope of each element, but is held at 0.67 W/(m K).", "By the fitted force constants, the lowest optical mode at Γ is 82 cm⁻¹, moving the atoms mostly perpendicular to c, with 63% of its kinetic energy on Sn and 31% on V; and the lowest mode of the waves that double the cell, at M, is 68 cm⁻¹, moving the atoms mostly perpendicular to c, with 66% of its kinetic energy on Sn and 25% on V. A mode can be low because its atoms are heavy, so these shares needn't show which atom is held most loosely.", "A separate calculation of its harmonic spectrum, by frozen waves, found no imaginary mode at its own wavevectors."]}, "run_times": {"this_property": ["Drawing of randomly displaced supercells: 3 s on 4 vCPUs (AMD EPYC).", "r²SCAN+U single point, 44 runs (spin-polarised): from 39 s (108 atoms, 2×2×2 k-mesh) to 6.3 min (180 atoms, 12 k-points) on 16 vCPUs (AMD EPYC), summing to 83 min.", "PBEsol+U single point (36 atoms, 32 k-points, spin-polarised): 26 s on 4 vCPUs (AMD EPYC).", "PBEsol+U single point, 2 runs (36 atoms, spin-polarised): 21 s (128 k-points) and 21 s (147 k-points) on 16 vCPUs (AMD EPYC).", "PBEsol+U relaxation (36 atoms, 75 k-points, spin-polarised, 5 steps): 21 s on 16 vCPUs (AMD EPYC).", "PBEsol+U single point with band energies, 2 runs (36 atoms, 147 k-points, spin-polarised): 23 s (bands at 3 k-points) and 44 s (bands at 38 k-points) on 16 vCPUs (AMD EPYC).", "PBEsol+U DFPT permittivity and Born charges with their ground state (36 atoms, 147 k-points, further k-points of its own for the field's response, spin-polarised): 2.0 min on 16 vCPUs (AMD EPYC).", "phono3py and FourPhonon, phonon Boltzmann transport with three-phonon scattering and randomly sampled four-phonon processes, after a fit of force constants to given forces (18 atoms, 405 three-phonon q-points): 3.4 min on 16 vCPUs (AMD EPYC).", "Together these used 24 vCPU-hours."]}}